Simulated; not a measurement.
{"formula": "Ca2SiB2O7", "space_group": "P-42_1m", "property": "point defect", "of": {"defect": "Be on B's site"}, "method": {"name": "HSE06 supercell at one k-point, with the atoms held where r²SCAN left them after a search in PBEsol, and corrected for its size", "program": "VASP 6.6.1, with our DFT code for the band gap and the permittivities, and pydefect 0.10.1 for the correction"}, "notes": ["Charges from +1 to −1 were calculated, in a supercell of 96 atoms whose images lie 10.0 Å apart. There, at one mean-value k-point, away from Γ, VASP relaxed ten defect structures with PBEsol, and then, with r²SCAN, the best at each charge that the defect held. A relaxation stops, often at its first step in the second functional, once it is predicted to gain under 4 meV more in the first or 8 meV in the second, and that gain is counted. One that runs out of steps may have up to 50 meV left. The size correction (after Kumagai and Oba) uses a static permittivity of 7.6 to 9.4 by axis.", "Each charge's spin was chosen at a k-point that splits degenerate levels, and in PBEsol unless another came close there, so a higher one may be the true one. Only the nearest neighbours are listed, so longer bonds may be left out.", "The remaining notes are on the crystal's structure and ground state.", "The gap in r²SCAN is typically 20 to 30% too narrow, by our tests."], "caution": "Some of these results are doubtful; see the notes after them.", "structure": {"cell": {"a": 7.103, "c": 4.806}, "sites": [["Ca", "4e", 0.1604, 0.6604, 0.4895], ["Si", "2a", 0, 0, 0], ["B", "4e", 0.3671, 0.8671, 0.0381], ["O", "2c", 0, 0.5, 0.8413], ["O", "4e", 0.3559, 0.8559, 0.7513], ["O", "8f", 0.0788, 0.1763, 0.813]], "relaxed_in": "r²SCAN", "starting_structure": "a measured one from the Crystallography Open Database"}, "values": {"host_band_gap_eV": 7.72, "stable_charges": null, "transition_levels": [{"charges": "+1/0", "above_valence_band_eV": null, "below_conduction_band_eV": null}, {"charges": "0/-1", "above_valence_band_eV": 1.43, "below_conduction_band_eV": 6.3}]}, "ground_state": {"method": "r²SCAN", "program": "our DFT code", "energy_above_hull_meV_per_atom": 0, "magnetic_order": "none"}, "notes_on_the_results": {"notes": ["VASP then ran HSE06 on three of the defect's structures and on the perfect cell, with the atoms held. Those are the states that were stable in r²SCAN or might become so, and the hybrid hasn't tested any other charge. The valence-band top is the perfect cell's highest level, moved by r²SCAN's step from its k-point to the true top, and the gap of 7.7 eV is HSE06's by our DFT code.", "The study in r²SCAN has these doubts. At a charge of +1, but for the move of the valence-band top to HSE06's, holes are bound hardly more deeply than in the perfect crystal, if at all, and may lie on the host. So that charge isn't counted. Whether a charge more positive than 0 is stable isn't known, since that turns on an energy that this method can't give. The hybrid ran only on its structures, so a level beside a charge of +1 isn't settled here either.", "As the Fermi level rises through the gap, the defect's charge seems to go from +1 to 0, then −1. (+1/0) isn't settled, and came out 0.05 eV above the valence-band top and 7.67 eV below the conduction-band bottom. (0/−1) lies 1.43 eV above the valence-band top and 6.30 eV below the conduction-band bottom.", "Counting from the valence-band top, the study from r²SCAN's energies, in the same gap, has (+1/0) at 0.68 eV; (0/−1) at 1.52 eV. Not all of that study's levels are settled.", "At a charge of −1, it has 4 O at 1.53 to 1.72 Å, where B had 4 O at 1.38 to 1.58 Å. At a charge of 0, with one unpaired electron and 74% of the atoms' spin on one O, it has 4 O at 1.54 to 1.66 Å, where B had 4 O at 1.38 to 1.58 Å. At a charge of +1, with two unpaired electrons and 34% of the atoms' spin on one O, it has 4 O at 1.54 to 1.66 Å, where B had 4 O at 1.38 to 1.58 Å.", "At a charge of +1, HSE06 leaves a force of 0.7 eV/Å, net of any in the perfect cell, on an atom, so that state might gain up to some tenths of an eV by relaxing.", "HSE06 often makes so wide a gap too narrow, by a few tenths of an eV or, in the widest, by over 2 eV, so levels may lie further from one edge or both than is given, and one just inside the true gap may be missed."], "on_the_method": {"known_error": "Only two deep acceptors' levels were checked, which were 0.06 and 0.13 eV deeper than measured."}}, "run_times": {"this_property": ["Our DFT code, r²SCAN single point (24 atoms, 48 k-points): 16 s on 4 vCPUs (Intel Xeon).", "Our DFT code, HSE06 single point with band energies (24 atoms, 36 k-points, bands at 1 k-point): 24 s on 16 vCPUs (AMD EPYC).", "Our DFT code, r²SCAN single point with band energies (24 atoms, 108 k-points, bands at 4 k-points): 21 s on 4 vCPUs (Intel Xeon).", "Our DFT code, r²SCAN DFPT Γ-point phonons, permittivity and Born charges with their ground state (24 atoms, 48 k-points, further k-points of its own for the field's response): 52 s on 16 vCPUs (AMD EPYC).", "pydefect, finite-size charge corrections, 12 runs: 1 to 2 s each on 4 vCPUs (AMD EPYC), summing to 15 s.", "Its runs, timed or not, include those on the perfect crystal, and the semilocal search for the defect's structures."]}}